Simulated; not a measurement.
{"property": "XPS core-level shifts at a defect", "host": "β-Ga₂O₃", "formula": "Ga2O3", "space_group": "C2/m", "defect": "Ge on a site of Ga next to an interstitial O", "symbol": "Ge_Ga–O_i(+1)", "charge": 1, "series": ["Core-level shifts of Ge in β-Ga₂O₃", "Core-level shifts of the host's atoms around a guest on a site of Ga next to an interstitial O in β-Ga₂O₃"], "method": "Every value is calculated by DFT, and not measured, in the plane-wave PAW program VASP 6.6.1. The cell has 170 sites, on a lattice from r²SCAN in our DFT code, with one mean-value k-point, a cutoff of 410 eV, a finer grid for the density than usual and the PAW files Ga_d_GW, Ge_d_GW and O. The start is the lowest state of this charge in an earlier search of many sites, shapes and spins, in r²SCAN and HSE06. Its relaxation is in the meta-GGA r²SCAN, as a closed shell. That state's bonds, charges and core levels are used to choose at most three atoms, within 5.5 Å of the defect. On that structure, r²SCAN, the screened hybrid HSE06 and the GGA PBEsol give each one's binding energy as the difference of two total energies (ΔSCF), without and with a whole core hole. Its electron leaves the cell, the valence electrons relax, and the atoms and the other core electrons are held. The hole has no spin, and there is no spin–orbit coupling. Such an energy holds a constant of the PAW file, so only its shift is given, from a reference in the same supercell. Our own code aligns each cell with the perfect one by its far atoms' core levels, and takes out the potential of a charged defect's images, as Kumagai and Oba's point charges (Phys. Rev. B 89, 195205) in the crystal's calculated static permittivity. Bader charges are from critic2, with the smooth valence density summed in the whole density's basins, so they can differ from all-electron ones. The warm-ups start from neutral atoms' density, which in a charged cell draws a harmless warning from VASP's mixer (BRMIX).", "definitions": "A positive shift is to a higher binding energy. It's that between two peaks of one sample, with one Fermi level, in the limit of few defects. A defect that moves the Fermi level also moves all the peaks together, which isn't counted. A charged defect's own potential is counted, with no screening by free carriers or by a nearby defect of the other sign. The initial-state part is from the Kohn–Sham core level in the ground state, and the screening part is the rest, which is negative where the electrons screen the hole better than at the reference. The final state is the one that an SCF with a closed shell reached, and there are no satellites, widths or intensities. Few atoms lie beside a dilute defect, so a shift doesn't show that its peak could be seen. A small v is a vacancy.", "lab_check": "This method missed its lab check, whose mark was a mean miss of 25%. On 36 shifts of a host's atom with one or two known bonds changed, r²SCAN's mean miss was 0.63 eV, or 56% of the measured shifts' mean size (59% in HSE06 and 52% in PBEsol). Of the 34 that were measured at 0.3 eV or more, it gave 33 the right sign and 1 almost no shift, but it gave the smaller shift of Si–H in silicon the wrong sign. All are lines of O, C, Si, Ge or As, so no metal's line was checked, and none was measured at a lone defect in a bulk crystal. They are of the same bond at a surface, at an interface or in a film, where its strain, screening and charge differ. Our shift was too large in 13 of the 14 where our defect was charged (mostly O–H), and too small in 15 of the 22 where it was neutral. On 6 shifts between two forms of a guest, mostly in heavily doped or implanted samples, r²SCAN's mean miss was 2.55 eV (89%), with every sign right. Most of that miss is from two shifts in SiO₂ between forms of opposite charge, which it made about 2.5 times too large.", "known_error": "In our tests in r²SCAN, a cell about twice as large moved 35 shifts at 16 charged defects by a mean 0.02 eV (1.5% of their mean size) and at most 0.08, and 12 shifts at 6 neutral ones by a mean 0.04 eV (6%) and at most 0.15, at a deep defect in silicon. A cutoff of 600 eV with harder PAW files for the light elements moved 20 shifts by a mean 0.01 eV (0.7%). Like atoms' core levels in the perfect cells differ by up to 0.04 eV, and mostly by under 0.01, so a shift of under 0.1 eV means little. Searching 61 defects again, with three times the random moves, found a lower state at 7 of their 183 stable charges (4%).", "lines": [{"line": "Ge 2p", "atom": "Ge2", "which": "the defect's own Ge", "neighbours_in_r²SCAN": "6 O at 1.85 to 1.98 Å", "Bader_charge_in_r²SCAN_e": 2.51, "against": "the line of Ge_Ga(+1) in the same crystal", "shift_eV": {"r²SCAN": -0.19, "HSE06": -0.17, "PBEsol": -0.24}, "agreement_between_methods": "The three methods agree on the sign. They span 0.07 eV, or 35% of their mean size.", "parts_in_r²SCAN_eV": {"initial_state": -0.11, "screening": -0.08}, "alignment_and_images_included_in_r²SCAN_eV": 0.04, "reference_sites_in_r²SCAN": [{"neighbours": "4 O at 1.76 to 1.78 Å", "Bader_charge_e": 2.44}]}, {"line": "O 1s", "atom": "O1", "which": "part of the defect itself, on no site of O's own or sharing one", "neighbours_in_r²SCAN": "1 O at 1.43 Å and 1 Ge at 1.85 Å", "Bader_charge_in_r²SCAN_e": -0.67, "against": "the mean line of O's sites in the perfect crystal", "shift_eV": {"r²SCAN": 1.96, "HSE06": 2.08, "PBEsol": 1.88}, "agreement_between_methods": "The three methods agree on the sign. They span 0.20 eV, or 10% of their mean size.", "parts_in_r²SCAN_eV": {"initial_state": 1.81, "screening": 0.15}, "alignment_and_images_included_in_r²SCAN_eV": 0.33, "reference_sites_in_r²SCAN": [{"share": 0.33, "neighbours": "4 Ga at 1.87 to 2.08 Å", "Bader_charge_e": -1.31, "shift_from_the_mean_eV": 0.1}, {"share": 0.33, "neighbours": "3 Ga at 1.84 to 1.94 Å", "Bader_charge_e": -1.3, "shift_from_the_mean_eV": 0.12}, {"share": 0.33, "neighbours": "3 Ga at 1.84 to 1.94 Å", "Bader_charge_e": -1.3, "shift_from_the_mean_eV": -0.22}]}, {"line": "O 1s", "atom": "O3", "which": "of the O at and around the defect, the one with the largest initial-state shift, which is bonded to the defect's own O", "neighbours_in_r²SCAN": "1 O at 1.43 Å and 2 Ga at 1.87 to 1.93 Å", "Bader_charge_in_r²SCAN_e": -0.72, "against": "the line of O on the same kind of site in the perfect crystal", "shift_eV": {"r²SCAN": 2.52, "HSE06": 2.63, "PBEsol": 2.44}, "shift_from_the_mean_line_of_all_its_sites_eV": {"r²SCAN": 2.3, "HSE06": 2.4, "PBEsol": 2.23}, "agreement_between_methods": "The three methods agree on the sign. They span 0.19 eV, or 8% of their mean size.", "parts_in_r²SCAN_eV": {"initial_state": 2.34, "screening": 0.18}, "alignment_and_images_included_in_r²SCAN_eV": 0.32, "reference_sites_in_r²SCAN": [{"share": 0.33, "neighbours": "4 Ga at 1.87 to 2.08 Å", "Bader_charge_e": -1.31, "shift_from_the_mean_eV": 0.1}, {"share": 0.33, "neighbours": "3 Ga at 1.84 to 1.94 Å", "Bader_charge_e": -1.3, "shift_from_the_mean_eV": 0.12}, {"is_this_atom's": true, "share": 0.33, "neighbours": "3 Ga at 1.84 to 1.94 Å", "Bader_charge_e": -1.3, "shift_from_the_mean_eV": -0.22}]}], "structure_in_r²SCAN": {"shape": "One Ge lies on a 6-fold site of Ga, with 6 O at 1.85 to 1.98 Å. One O lies 0.84 Å from a 3-fold site of O, with 1 O at 1.43 Å and 1 Ge at 1.85 Å. Those two atoms are 1.85 Å apart. The site of Ga that holds Ge is of kind 2 of 2, which has 6 O at 1.94 to 2.08 Å in the perfect crystal. The site of O that holds O and O is of kind 3 of 3, which has 3 Ga at 1.84 to 1.94 Å in the perfect crystal.", "largest_force_eV_per_Å": 0.03, "nearest_and_most_shifted_atoms": {"columns": "atom, x, y and z (Å from the defect's middle), Bader charge (e), and initial-state shift (eV; Ga 2p, Ge 2p and O 1s) from its own site in the perfect crystal, or for one of the defect's own atoms from its reference", "rows": ["O1 -0.429 -0.509 0.641 -0.67 +1.81", "Ge2 0.429 0.509 -0.641 +2.51 -0.11", "O3 0.348 -1.668 0.961 -0.72 +2.34", "O4 0.642 1.851 -1.938 -1.31 +0.84", "O5 2.242 0.349 -0.165 -1.29 +1.00", "O6 0.138 1.942 0.568 -1.29 +0.73", "O7 0.613 -1.063 -1.819 -1.30 +0.94", "O8 -1.448 0.499 -1.258 -1.29 +0.56", "Ga9 0.715 -1.253 2.750 +1.93 +0.59", "Ga10 -2.756 0.365 0.128 +1.93 +0.36", "O11 -2.434 0.390 1.931 -1.28 +0.07", "Ga12 0.494 -2.861 -0.544 +2.00 +0.50", "O13 -1.385 -2.660 -1.159 -1.30 +0.47", "O14 1.565 0.348 2.711 -1.28 +0.49", "Ga15 0.450 3.509 -0.515 +2.00 +0.37", "Ga16 -1.328 1.915 -2.656 +2.00 +0.32"]}, "references": {"Ge_Ga(+1)": "One Ge lies on a 4-fold site of Ga, with 4 O at 1.76 to 1.78 Å. The site of Ga that holds Ge is of kind 1 of 2, which has 4 O at 1.84 to 1.87 Å in the perfect crystal."}, "primitive_cell_Å": ["0.0000 3.0398 0.0000", "-1.3888 0.0000 5.6410", "6.1283 -1.5199 0.0022"], "supercell_matrix": [[-2, -2, -1], [-4, 1, 0], [1, -1, -2]], "nearest_image_Å": 12.6}, "run_times": ["r²SCAN relaxation in VASP, with core levels and a triplet's single point, 2 runs (170 to 171 atoms): 1,741 to 1,787 s each on 16 vCPUs (Intel Xeon).", "r²SCAN relaxation of the perfect cell in VASP, with core levels (170 atoms): 1,010 s on 16 vCPUs (AMD EPYC).", "r²SCAN single point in VASP, and its Bader charges in critic2, 3 runs (170 to 171 atoms): 582 to 646 s each on 16 vCPUs (AMD EPYC).", "r²SCAN single points without a core hole and with each, in VASP, from a semilocal warm-up, 3 runs (170 to 171 atoms): 808 to 2,099 s each on 16 vCPUs (AMD EPYC).", "HSE06 single point without a core hole, in VASP, from a semilocal warm-up, 3 runs (170 to 171 atoms): 2,408 to 3,246 s each on 16 vCPUs (AMD EPYC).", "HSE06 single point with a core hole, in VASP, from a semilocal warm-up, 7 runs (170 to 171 atoms): 2,647 to 4,977 s each on 16 vCPUs (AMD EPYC, Intel Xeon).", "PBEsol single points without a core hole and with each, in VASP, from a semilocal warm-up, 3 runs (170 to 171 atoms): 600 to 838 s each on 16 vCPUs (AMD EPYC).", "PBEsol single point without a core hole, in VASP, from a semilocal warm-up (170 atoms): 371 s on 16 vCPUs (AMD EPYC)."]}